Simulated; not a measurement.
{"formula": "TlCrBrCl2", "space_group": "P4/mmm", "property": "Bader charges", "method": {"name": "r²SCAN+U+rVV10 (U = 1 eV on Cr), with Bader's analysis of the density", "program": "our DFT code", "known_error": "In our tests on over 100 crystals, our DFT code's and VASP's mean charges of an element differed by 0.01 e in the median, and by about 0.3 e at most, in perchlorates, where our DFT code's match a calculation with all the electrons."}, "notes": ["A Bader charge is not an oxidation state: in a salt it's usually smaller, and in an alloy it also counts how the atoms share the space.", "Our own script averages the atoms' charges, and gives any maximum of the density on a bond between two like atoms of a non-metal or metalloid to those atoms.", "Electrons between the atoms, as in an electride, count as an atom's unless the density has a maximum there.", "The values leave out spin–orbit coupling.", "The remaining notes are on the crystal's structure and ground state.", "r²SCAN+U+rVV10 can choose the wrong magnetic order, or give one to a crystal that really has none."], "caution": "The crystal's structure or ground state is in some doubt; see the notes after the results.", "structure": {"cell": {"a": 4.888, "c": 5.286}, "sites": [["Tl", "1a", 0, 0, 0], ["Cr", "1d", 0.5, 0.5, 0.5], ["Br", "1c", 0.5, 0.5, 0], ["Cl", "2e", 0, 0.5, 0.5]], "relaxed_in": "r²SCAN+U+rVV10 (U = 1 eV on Cr)", "starting_structure": "a calculated one from the Alexandria database"}, "values": {"mean_charges_e": {"Tl": 0.77, "Cr": 1.35, "Br": -0.66, "Cl": -0.73}, "mean_basin_volumes_Å3": {"Tl": 30.6, "Cr": 11.1, "Br": 31.0, "Cl": 26.9}}, "ground_state": {"method": "r²SCAN+U+rVV10", "program": "our DFT code", "energy_above_hull_meV_per_atom": 23, "magnetic_order": "ferromagnetic"}, "notes_on_the_results": {"notes": ["The remaining notes are on the crystal's structure and ground state.", "The Cr ions lie on a symmetry axis and, by a rough count from the net moment, may have their d level partly filled, and no run started from a Jahn–Teller distortion that alternates from ion to ion. So r²SCAN+U+rVV10 could have missed a gap that needs such a distortion, or an order of the orbitals or charges.", "The crystal comes out as a metal with its U, which suits insulators: a U favours moments, and an order of charges or orbitals that would open a gap can be missed."]}, "run_times": {"this_property": ["Our DFT code, r²SCAN+U+rVV10 single point with Bader charges (5 atoms, 686 k-points, spin-polarised): 55 s on 4 vCPUs (Intel Xeon)."]}}